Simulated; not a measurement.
{"film": "amorphous In–Ga–Zn oxide (In:Ga:Zn = 5:1:3)", "defect": "one or two trapped holes", "series": "Trapped holes in amorphous In–Ga–Zn oxide (In:Ga:Zn = 5:1:3), from site to site", "method": "Plane-wave PAW DFT in our DFT code, at the one k-point (¼, ¼, ¼) and at the film's own fixed lattice. r²SCAN found the structures, with the middle of a smooth cutoff at 330 eV in the searches and then at 540 eV. HSE06, DD-PBE0 and HISS are single points at those structures, at 510 eV. DD-PBE0 has 1/ε∞ = 0.255 of exact exchange, by the film's calculated ε∞, and HISS is a double range-separated hybrid. An even number of electrons was relaxed without spin, and then tested for a lower magnetic state in r²SCAN, but not in the hybrids. \"HSE06, relaxed\" is no single point, but has each structure converged again in HSE06. At each charge DFT relaxed starting structures about the site. Where a first round of those gave a form of the wanted sort, with an even number of electrons, a learned potential proposed more. The lowest form of that sort was taken, which needn't be the lowest in the cell. Where hops were searched, it then settled, step by step, into any lower minimum that it reaches with its charge kept, either over less than 0.2 eV or, if that minimum is no hop away, by a way no higher than its lowest hop. The film wasn't annealed about it. No atom comes or goes, and charge 0 is the perfect film. At +2 two O are bonded, as a peroxide. The first starts lay within about 3.5 Å of the chosen O, and were followed wherever they relaxed to. At +1 one hole is trapped, within 4.2 Å of the chosen O, and may lie on other atoms. A single hole counts as trapped if two atoms have at least 0.45 of its spin in r²SCAN, by Hirshfeld's moments. r²SCAN tends to spread a hole, and to distort the film too little about it. It may find none where a hybrid would, and the hybrids' single points may bind one too weakly. That, or a missed form, would make the correlation energy U too low. So a hole was also relaxed in HSE06 directly, with the metals pushed back from one O near the defect, and the spin set there. It began from r²SCAN's lowest minimum, or from the form with no hole, and r²SCAN's starts may include its result. In \"HSE06, relaxed\", levels and comparisons between sites take the lower of the two forms, unless that hole went over 4.2 Å away. Where it's over 0.1 eV the lower, those comparisons leave out the other methods' values that involve this charge, as a film's means always do. They leave out those values in every method where HSE06's hole didn't stay at the defect, and r²SCAN's lies over 0.2 eV above one that spread or went elsewhere. A formation energy has the Fermi level at the same method's conduction edge and has Kumagai and Oba's correction for a charge's images. A level (q/q′) is the Fermi level at which those charges' lowest forms tie. Unless they say otherwise, levels are counted from the same method's conduction edge in the perfect cell, with its atoms at rest, so a positive one is in the band. The valence edge is that cell's highest filled level, and a level under it means that the holes would rather be in the band. Two charges' forms may lie at different places, and what is calculated from both then includes the energy of that move. The edges are from a 2×2×2 mesh through Γ. Electrons that spread over more than a quarter of the atoms are the band's, and give no value. Atoms' charges and spins, lengths and harmonic wavenumbers are r²SCAN's, the last with all but the defect's own atoms held. A free energy adds the ideal gases, those atoms' modes and an O₂'s spin states, less the chosen O's three modes for each O of the film that those atoms include or replace, and no other change in the film's vibrations or edges. To see whether the glass itself had relaxed, each of r²SCAN's forms was undone and relaxed, which can miss a gain. A form one hop away wasn't, and may include one. It's the end of a hop that was recorded, and others may end lower. In, Ga and Zn count as bonded to O, F or N within 2.65, 2.35 and 2.5 Å, and to Cl within 0.35 more. Two anions are bonded within 2.1 Å, or 2.3 with Cl. A metal's count of O leaves out an added O₂. Its bond to O is broken or made if it passes that length by 0.15 Å on both sides. Coordinates are in Å from the middle of the defect's anions, or from the O that has most of a lone hole, as are a form's distances to the chosen site and to other forms. The film's change leaves out any atom that is added or taken out, with its bonds.", "film's_making": "The film is modelled by 6 cubic, periodic and stoichiometric cells of 168 atoms, with no surface and no hydrogen of their own. A learned potential cooled each from a melt, at 10 K/ps from 1,900 to 700 K, at no pressure. 2 more of this film's cells were dropped for beginning to crystallise. r²SCAN relaxed the cells to zero pressure, though a cube keeps a shear stress of about 1 GPa, and aged them: it put a vacancy (neutral, and +2) or a proton at each O, or a hydride beside each metal atom, relaxed, undid that and relaxed again, and kept any form that was over 0.04 eV lower with no O–O or metal–metal bond. A wider search can still find lower ones. A sputtered or ALD film isn't made so, and its structure may differ.", "known_errors": "At 30 sites of ten such defects in three compositions, r²SCAN's search was repeated with up to twice the starts and other random shakes. Of their 55 forms, 51 kept their energy within 0.05 eV. The other four differed by 0.3 to 0.5 eV (20 to 35% of r²SCAN's mean gap), two each way, so a search can miss a lower form. In cells four times as large, relaxed again in r²SCAN at the lower cutoff and with no new search, 55 formation energies moved by 0.13 eV, and 39 levels by 0.12 (root mean squares; both about 9% of that gap). Those of charged added O, of two holes and of two trapped electrons moved by up to 0.5. One lone hole spread further there. At the same structures, 16 r²SCAN levels differed in VASP by 0.04 eV, and 47 formation energies by 0.08 (root mean squares; 3 and 6% of that gap). From each method's conduction edge, 27 two-electron levels of added O, and of N, F or Cl in an O's place, lay on average 0.60 eV higher in r²SCAN than in the RPA with G₀W₀'s edge, and 0.42 higher in HSE06 (20 and 14% of G₀W₀'s gap). DD-PBE0's and HISS's differed from the RPA's by 2 and 4% of it (root mean squares).", "lab_check": "No energy or level of this defect in an amorphous film was compared with a measurement, so those and their trends with composition are unchecked. We found no sound measured energy of a peroxide of In, Ga or Zn. In crystals, the enthalpies of making Li₂O₂, SrO₂ and BaO₂ from their metals' oxides and O₂ were compared with measured ones, at 298 K and with r²SCAN's harmonic modes. HSE06's were too high by 0.29 eV for each added O (a root mean square; 49% of their size), which misses our bar of 0.2 eV, DD-PBE0's by 49%, HISS's by 41% and r²SCAN's by 27%. HSE06's changes between metals were off by 17% of the measured changes, within our bar of 50%. In crystalline β-Ga₂O₃ a spin resonance is put down to a hole that traps itself on one O, though that is disputed. r²SCAN's search found none there, which is a miss. HSE06's direct relaxation was added after that, and so doesn't count, but traps one, with its level 0.14 eV (3% of the gap) over the valence edge. HSE06's gap of amorphous InGaZnO₄ is 21% under measured ones, and DD-PBE0's and HISS's are 8 to 9% over.", "cell": {"atoms": "In40 Ga8 Zn24 O96", "side_Å": 12.97, "film's_density_g/cm³": 6.31}, "site": "cell 2, site 98, an O that was chosen for having the largest share of its cell's highest filled level in r²SCAN", "that_O_in_the_perfect_film": {"its_metals_(and_how_many_O_each_has)": "Zn at 1.95 Å (4 O), Zn at 2.05 Å (5 O), In at 2.15 Å (5 O), In at 2.19 Å (6 O)", "Bader_charge_e": -1.28, "electron's_potential_energy_over_the_mean_at_O_eV": 0.32, "atoms_within_3.5_Å_of_it_xyz": "O 0.00 0.00 0.00; Zn 1.00 1.62 0.38; Zn -1.27 -0.14 -1.60; In -1.24 -0.90 1.50; In 1.61 -1.46 0.27; O -1.97 -1.80 -0.30; O 2.34 0.33 1.34; O -1.99 1.71 -1.09; O 0.32 -2.20 1.79; Zn 1.85 0.59 -2.30; O 0.21 -0.35 -2.99; O -2.42 1.03 1.69; O 1.87 2.25 -1.24; O 2.95 -0.60 -1.15; O 0.82 -2.86 -1.27; O -0.07 3.06 1.33; O -0.06 1.01 3.29"}, "cell's_gap_eV": {"r²SCAN": 1.18, "HSE06": 2.23, "DD-PBE0": 2.97, "HISS": 3.12, "HSE06, relaxed": 2.28}, "calculated_static_permittivity_in_the_correction": 14.3, "charges": [{"charge": "+2", "starting_structures": "48, of which 3 shared their charge with a band, or had no bond to hold it", "it_is": "a peroxide ion", "bonds": ["O–O at 1.503 Å"], "its_anions": [{"atom": "O", "its_metals_(and_how_many_O_each_has)": "Zn at 2.11 Å (5 O), In at 2.29 Å (6 O), In at 2.40 Å (6 O)", "Bader_charge_e": -0.73}, {"atom": "O", "its_metals_(and_how_many_O_each_has)": "Zn at 1.92 Å (4 O), Zn at 1.99 Å (4 O)", "Bader_charge_e": -0.68}], "from_the_chosen_site_Å": 0.95, "film's_change": {"furthest_move": "O by 1.54 Å", "move_over_0.5_Å": "4 O, 2 Zn and 1 In", "bonds_broken": "3 In–O and 2 Zn–O", "bonds_made": "1 In–O and 1 Zn–O"}, "atoms_within_3.5_Å_xyz": "O -0.34 -0.63 0.23; O 0.34 0.63 -0.23; Zn 0.99 1.25 1.47; Zn 1.35 -0.22 -1.73; Zn -1.80 -0.80 -1.27; In 1.26 -2.18 0.75; O 1.95 -0.39 1.95; O -2.52 0.98 -0.73; O -0.27 -1.10 -2.57; O 2.58 -1.28 -0.61; In -1.67 -1.46 2.05; O -0.60 2.54 1.85; O -2.37 -2.32 0.21", "its_own_atoms'_wavenumbers_cm⁻¹": [821, 536, 401, 338, 307, 227], "formation_energy_eV": {"r²SCAN": 2.62, "HSE06": 2.91, "DD-PBE0": 3.56, "HISS": 3.77, "HSE06, relaxed": 2.95}, "of_which_the_images'_correction_in_r²SCAN_eV": 0.38}, {"charge": "+1", "starting_structures": "12, of which 12 spread the hole over many atoms", "no_form_in_r²SCAN": "r²SCAN found none here.", "the_hole_as_it_relaxed_in_HSE06_directly,_with_that_method's_lengths_and_spins": {"atoms_with_at_least_0.1_of_the_hole's_spin": [{"atom": "O", "its_metals_(and_how_many_O_each_has)": "Zn at 2.06 Å (5 O), In at 2.22 Å (6 O), In at 2.25 Å (6 O)", "spin": 0.68}, {"atom": "O", "its_metals_(and_how_many_O_each_has)": "Zn at 2.08 Å (5 O), In at 2.09 Å (4 O), In at 2.21 Å (6 O), In at 2.22 Å (6 O)", "spin": 0.19, "from_the_first_Å": 2.42}], "from_the_chosen_site_Å": 0.35, "from_the_other_charges'_forms_Å": {"+2": 0.9}, "film's_change": {"furthest_move": "O by 0.52 Å", "move_over_0.5_Å": "1 O", "bonds_broken": "2 In–O", "bonds_made": "1 Zn–O"}, "formation_energy_eV": {"HSE06, relaxed": 2.02}}}], "levels_from_the_conduction_edge_eV": {"(+2/0)": {"r²SCAN": -1.31, "HSE06": -1.45, "DD-PBE0": -1.78, "HISS": -1.89, "HSE06, relaxed": -1.47}, "(+2/+1)": {"HSE06, relaxed": -0.93}, "(+1/0)": {"HSE06, relaxed": -2.02}}, "those_levels_over_the_valence_edge_eV": {"(+2/0)": {"r²SCAN": -0.13, "HSE06": 0.78, "DD-PBE0": 1.19, "HISS": 1.24, "HSE06, relaxed": 0.81}, "(+2/+1)": {"HSE06, relaxed": 1.35}, "(+1/0)": {"HSE06, relaxed": 0.26}}, "correlation_energy_U,_the_second_electron's_level_less_the_first's_eV": {"HSE06, relaxed": -1.09}, "notes": ["In r²SCAN the level (+2/0) is under the valence edge, so that charge's holes would rather be in the band."], "note_on_the_runs": "A run of rough relaxations has up to four, with the time of all and the steps of the longest.", "run_times": ["rough r²SCAN relaxations of a search, in our DFT code, 32 runs (168 atoms): 162 to 992 s each on 4 vCPUs (AMD EPYC, Intel Xeon).", "relaxations with a learned potential, and not DFT (168 atoms): 7 s on one shared H100.", "r²SCAN relaxation and single point, in our DFT code, 2 runs (168 atoms): 330 to 372 s each on 8 vCPUs (AMD EPYC 9755, Intel Xeon).", "single points in HSE06, DD-PBE0, HISS, with the search for lower states, in our DFT code (168 atoms): 69 s on one H100.", "HSE06 relaxation and single point, in our DFT code, 2 runs (168 atoms): 29 to 53 s each on one H100.", "r²SCAN force constants by finite differences, in our DFT code, 2 runs (168 atoms): 362 to 799 s each on 8 vCPUs (AMD EPYC 9755, Intel Xeon).", "rough r²SCAN relaxations of a search, in our DFT code (168 atoms): 31 s on 8 vCPUs (AMD EPYC).", "single points in HSE06, DD-PBE0, HISS, with the search for lower states, in our DFT code (168 atoms): 52 s on one H200.", "HSE06 relaxation and single point, in our DFT code (168 atoms): 25 s on one H200.", "single points in r²SCAN, HSE06, DD-PBE0, HISS, with the search for lower states, in our DFT code (168 atoms): 128 s on one H200.", "single points in HSE06, with the search for lower states, in our DFT code (168 atoms): 43 s on one H200."]}